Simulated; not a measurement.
{"formula": "Mg3SnBr8", "space_group": "R-3m", "property": "refractive index and optical absorption", "method": {"name": "r²SCAN+rVV10 by independent particles, moved to HSE06's gap, without excitons, local fields, phonons or spin–orbit coupling", "program": "dft", "known_error": "In our tests on 54 crystals with direct gaps over 1.2 eV, it missed the refractive index measured below the gap by 3% on average, while Abbe numbers were about a quarter too high, and absorption near the edge was often only half the measured."}, "notes": ["Local fields would lower the index and the absorption most for light polarised perpendicular to its layers. In our tests on four layered semiconductors, that index less the one within the layers was 0.2 to 0.6 too high, so a large birefringence may be half the real one, and a small one many times too small or of the wrong sign.", "The onsets share the error of HSE06's gap. In our tests on 31 oxides and halides of Zn, Cd, Ga, In, Ge, Sn or Sb, HSE06's gap was nearly always narrower than the measured one, by 0.55 eV on average.", "Coordinates of k are in the reciprocal axes of the conventional cell.", "The remaining notes are on the crystal's structure and ground state.", "The gap of a halide in r²SCAN+rVV10 is typically 25 to 35% too narrow, by our tests."], "caution": "Some of these results are doubtful; see the notes after them.", "structure": {"cell": {"a": 7.956, "c": 18.833}, "sites": [["Mg", "9d", 0.5, 0, 0.5], ["Sn", "3b", 0, 0, 0.5], ["Br", "6c", 0, 0, 0.2458], ["Br", "18h", 0.1532, 0.8468, 0.0852]], "relaxed_in": "r²SCAN+rVV10", "starting_structure": "a calculated one from the Alexandria database"}, "values": {"refractive_index_at_long_wavelengths": 1.98, "electronic_permittivity": 3.92, "refractive_index_at_589_nm": 2.05, "refractive_index_at_589_nm_by_polarisation": {"across c": 2.07, "along c": 2.0}, "birefringence_at_long_wavelengths": 0.069, "birefringence_at_589_nm": 0.079, "abbe_number": 19, "onset_of_direct_absorption_at_1_per_μm_eV": 3.9, "onset_above_band_gap_eV": 0.38, "onset_of_direct_absorption_at_10_per_μm_eV": 4.06, "direct_absorption_at_589_nm_per_μm": 0, "efficiency_of_an_ideal_solar_cell_0.5_μm_thick_by_direct_absorption_percent": 0.1}, "ground_state": {"method": "r²SCAN+rVV10", "program": "dft", "energy_above_hull_meV_per_atom": 41, "magnetic_order": "none"}, "notes_on_the_results": {"notes": ["Every transition is moved up by 0.48 eV, which makes the least direct gap 3.90 eV, as in HSE06. The band gap in HSE06 is 3.51 eV, and without phonons nothing is absorbed between the two.", "The transition across r²SCAN+rVV10's least direct gap, at the zone-boundary point k = (0.5, 0, 0.5), is allowed: its Kane energy 2|p|²/m is 1.91 eV, as a mean over polarisations (2.6 across c and 0.52 along c).", "The polarisations' onsets lie close together: their spread, from where one reaches 1 per μm to where all do, is 0.03 eV.", "Up to 11 eV, the mean ε₂, smoothed by 0.1 eV, has 5 peaks, of which the lowest in energy and the most prominent are 2.5 at 4.3 eV, 3.5 at 4.7 eV, 4.4 at 6.6 eV and 5.9 at 9.6 eV.", "Spin–orbit coupling, which is left out, narrows the least direct gap by 0.06 eV, and may move the onsets by as much.", "The remaining notes are on the crystal's structure and ground state.", "The crystal's relaxation began in space group C2/m with 12 atoms in the primitive cell, and ended within 0.03 Å of the higher symmetry of space group R-3m."]}, "run_times": {"this_property": ["HSE06 single point with band energies (12 atoms, 16 k-points, bands at 5 k-points): 20 s on 16 vCPUs (Intel Xeon).", "r²SCAN+rVV10 single point with independent-particle optics (12 atoms, 48 k-points, 12-point k-mesh for the optics, 112 bands, k·p interpolation between the k-points): 1.9 min on 4 vCPUs (Intel Xeon).", "r²SCAN+rVV10 single point with independent-particle optics (12 atoms, 48 k-points, 1 k-point for the optics, 27 empty bands): 46 s on 4 vCPUs (Intel Xeon).", "Together these used 16 vCPU-minutes."]}}